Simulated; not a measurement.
{"formula": "Ti3AuO", "space_group": "Pm-3m", "property": "electron–phonon coupling and superconductivity", "method": {"name": "An attempt at harmonic phonons and their coupling to the electrons by linear response in r²SCAN, without spin–orbit coupling, and then at the isotropic Eliashberg equations, with an assumed μ* of 0.13, the conventional value (arXiv:cond-mat/9604124), which we take at the phonons' root mean square energy", "program": "dft", "known_error": "In our tests on 39 superconductors it gave 0.3 to 5.5 times the measured transition temperature, and typically 1.3 times, on 20 its λ was typically 1.5 times the value inferred from experiment, and a few metals that hardly superconduct, or don't, got transitions of up to 12 K."}, "notes": ["The remaining notes are on the crystal's structure and ground state.", "r²SCAN can give a metal moments that are too large, or that the real one lacks, and can choose the wrong order."], "caution": "Some of these results are doubtful; see the notes after them.", "structure": {"cell": {"a": 4.115}, "sites": [["Ti", "3c", 0, 0.5, 0.5], ["Au", "1a", 0, 0, 0], ["O", "1b", 0.5, 0.5, 0.5]], "relaxed_in": "r²SCAN", "starting_structure": "a calculated one, made by putting other elements into a structure from the Materials Project or the Crystallography Open Database and relaxing it with the learned potential PET-OMat"}, "values": {"electron_phonon_coupling_lambda": null, "superconducting_temperature_K": null}, "ground_state": {"method": "r²SCAN", "program": "dft", "energy_above_hull_meV_per_atom": 0, "magnetic_order": "ferromagnetic"}, "notes_on_the_results": {"notes": ["No value is given. The ground state has moments, which a run in PBEsol didn't keep, and this calculation is of the crystal without them.", "The run for the linear response has 2.7 times as many states at the Fermi level as the ground state's, so its coupling could be that of another state. Relaxed again, its volume is 0.6% smaller. The run's numbers follow all the same. They may be far off.", "The DFT code relaxed the crystal again in r²SCAN, where its volume is 0.6% smaller. Linear response gave its harmonic phonons and their coupling to the electrons, on a mesh that stands for a supercell 12 Å wide. The electrons' smearing of 0.4 eV, with which the phonons were calculated, can hide a weak charge-density wave. For the sums over the Fermi surface, the phonons and their coupling were interpolated onto a much denser mesh.", "Coupling: λ = 1.55, with 1.77 states per eV per atom at r²SCAN's Fermi level. The density of states is averaged over much less than 0.1 eV, and a mean over that range differs from it. The phonons that couple have a logarithmic mean of 10.3 meV and a root mean square of 16.3 meV, so λ⟨ω²⟩ = 411 meV². That product goes inversely as the mass of the atoms that move, so it weighs light atoms most, and compares the strength of scattering only between crystals of like masses. The highest phonon is 74.0 meV.", "Phonons under 9.2 meV give half of λ. By wavevector, the 36% of the zone that couples most strongly gives half. The three lowest of the 15 branches give 59%. By the atoms that move, Ti gives 0.80, Au gives 0.68 and O gives 0.06.", "Transition: the isotropic Eliashberg equations give 13.8 K with an assumed repulsion of μ* = 0.13 at the phonons' root mean square energy, 15.8 K with 0.10 and 12.0 K with 0.16. McMillan's formula gives 12.8 K, and Allen and Dynes's 14.5 K.", "The anisotropic equations, which let the gap vary over the Fermi surface as it can in a clean crystal, and follow the density of states away from the Fermi level, give 15.1 K. At a quarter of that temperature, the middle 90% of the states at the Fermi level have gaps of 2.68 to 3.06 meV, a spread of 13% of their mean.", "The coupling makes the electrons 1 + λ = 2.55 times as heavy, and with that their heat capacity over the temperature is γ = 52.99 mJ/(mol K²) per formula unit. The bands alone give a plasma energy of E = 3.2 eV and a Fermi speed of v = 0.17 × 10⁶ m/s, in the mean over directions. Without defects, the London penetration depth is then ħc√(1 + λ)/E = 99 nm. Mitrović's fit gives a superconducting gap of Δ = 2.62 meV for the isotropic transition, and so a coherence length of ħv/(πΔ(1 + λ)) = 5.49 nm.", "With an eighth of the points on the mesh for the Fermi surface, λ comes out within 1%, and the transition within 0.1 K. The full mesh's density of states is within 3% of the converged one. The phonons' own mesh wasn't refined. The phonons were calculated directly at none of the wavevectors that would double the primitive cell, so an instability there could be missed.", "Its λ is over 1.3, and one so large is often overstated. In our test, three compounds with one got about two to four times the λ that measurements give. The Fermi level lies on a narrow peak, where the density of states is 59% above its mean over about 0.2 eV either way. The smeared phonons don't feel that peak, and scattering would wash it out, so λ may be too high. Spin fluctuations are left out, and if they are strong here they would lower the transition, or remove it. Spin–orbit coupling is left out, which may matter with Au."]}, "run_times": {"this_property": ["r²SCAN single point, 2 runs (5 atoms): 7 s (128 k-points) and 11 s (1,372 k-points) on 4 vCPUs (Intel Xeon).", "r²SCAN relaxation (5 atoms, 9×9×9 k-mesh, 4 steps): 13 s on 4 vCPUs (Intel Xeon).", "r²SCAN DFPT electron–phonon coupling with its ground state, Boltzmann resistivity and Eliashberg equations (5 atoms, 9×9×9 k-mesh, 3×3×3 q-mesh, 24×24×24 fine k- and q-mesh): 6.5 min on 16 vCPUs (Intel Xeon).", "Together these used 1.8 vCPU-hours."]}}